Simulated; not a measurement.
{"formula": "Ba3In2Sb4", "space_group": "C2/c", "property": "spin–orbit splittings at the band edges", "method": {"name": "r²SCAN with spin–orbit coupling", "program": "dft", "known_error": "In our tests on 11 semiconductors with no atom heavier than tellurium, r²SCAN's split-off energies were typically 5% under the measured ones (in Carrier and Wei, arXiv:cond-mat/0403409), while its gaps are usually too narrow, and its spin splittings have had only one test against measurement (Sakano et al., arXiv:1205.3005)."}, "notes": ["The bands, and so the gap, were made self-consistent with spin–orbit coupling, with no atom moved.", "The crystal has an inversion, which with time reversal keeps every level twofold, so no band's spins are split.", "Coordinates of k are in the reciprocal axes of the conventional cell.", "The remaining notes are on the crystal's structure and ground state.", "Without spin–orbit coupling, a narrow gap in r²SCAN+rVV10 of a compound of Sb, Te, Hg or Tl can be too wide as well as too narrow.", "With spin–orbit coupling a gap in r²SCAN+rVV10 is usually too narrow, so it needn't be nearer the real one than the gap without."], "caution": "Some of these results are doubtful; see the notes after them.", "structure": {"cell": {"a": 15.212, "b": 11.864, "c": 7.591, "beta": 91.51}, "sites": [["Ba", "4e", 0, 0.0991, 0.25], ["Ba", "8f", 0.1233, 0.3745, 0.9688], ["In", "8f", 0.2041, 0.1225, 0.5821], ["Sb", "8f", 0.1126, 0.3277, 0.4734], ["Sb", "8f", 0.1547, 0.0901, 0.9358]], "relaxed_in": "r²SCAN+rVV10", "starting_structure": "a guess, made by putting other elements into another crystal's structure, and relaxing or resizing it with learned potentials"}, "values": {"r²SCAN_gap_without_the_coupling_eV": 0.7, "r²SCAN_gap_with_the_coupling_eV": 0.59, "valence_top_at": "Γ", "conduction_bottom_at": "near k = (0.42, 0, −0.04)", "valence_spin_splitting_meV": 0, "valence_spin_splitting_coefficient_α_eV_Å": 0, "conduction_spin_splitting_meV": 0, "conduction_spin_splitting_coefficient_α_eV_Å": 0}, "ground_state": {"method": "r²SCAN+rVV10", "program": "dft", "energy_above_hull_meV_per_atom": 13, "magnetic_order": "none"}, "notes_on_the_results": {"notes": ["Without the coupling, the valence edge at Γ has three levels within 438 meV. With it, the second pair of levels there lies 329 meV lower than the first, and the third 875 meV lower. The closest fit to one threefold level has a split-off energy of 637 meV. That doesn't count as a value, since levels so far apart may be unrelated, and fit by chance.", "Without the coupling, the conduction edge isn't a threefold level that lies clear of the other bands, so it gets no split-off energy."]}, "run_times": {"this_property": ["r²SCAN single point (18 atoms, 16 k-points): 22 s on 4 vCPUs (AMD EPYC).", "r²SCAN single point (18 atoms, 72 k-points): 17 s on 16 vCPUs (AMD EPYC).", "r²SCAN single point with band energies, 3 runs (18 atoms, 32 k-points): from 14 s (bands at 16 k-points) to 34 s (bands at 76 k-points) on 16 vCPUs (AMD EPYC), summing to 64 s.", "r²SCAN+SOC single point with band energies (18 atoms, 24 k-points, with a search for the band edges over many further k-points): 34 s on 16 vCPUs (AMD EPYC).", "Together these used 32 vCPU-minutes."]}}